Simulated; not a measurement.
{"formula": "Sc6SiS5", "space_group": "C2/m", "property": "band gap", "method": {"name": "HSE06, without phonons or spin–orbit coupling", "program": "dft", "known_error": "In our tests HSE06 closed several narrow gaps, of up to 0.3 eV, and an optical one of 0.75 eV. A zero can also be false where the real crystal has a lower symmetry."}, "notes": ["The calculation keeps the crystal's symmetry, so it could miss a gap that needs orbitals or charges to order, or atoms to pair."], "values": {"band_gap_eV": 0.0}, "structure": {"cell": {"a": 6.442, "b": 11.165, "c": 6.446, "beta": 109.47}, "sites": [["Sc", "4i", 0.2467, 0, 0.7549], ["Sc", "8j", 0.2464, 0.1638, 0.247], ["Si", "2a", 0, 0, 0], ["S", "2d", 0, 0.5, 0.5], ["S", "4g", 0, 0.3332, 0], ["S", "4h", 0, 0.1681, 0.5]], "relaxed_in": "r²SCAN", "starting_structure": "a calculated one from the Alexandria database"}, "ground_state": {"method": "r²SCAN", "program": "dft", "energy_above_hull_meV_per_atom": 3, "band_gap_eV": 0.0, "magnetic_order": "none"}, "run_times": {"this_property": ["HSE06 single point with band energies (12 atoms, 80 k-points, bands at 7 k-points): 2.8 min on 16 vCPUs (AMD EPYC)."]}}